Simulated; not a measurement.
{"formula": "LaTe2", "space_group": "Pma2", "property": "Bader charges", "method": {"name": "r²SCAN+rVV10, with Bader's analysis of the density", "program": "our DFT code", "known_error": "In our tests on over 100 crystals, our DFT code's and VASP's mean charges of an element differed by 0.01 e in the median, and by about 0.3 e at most, in perchlorates, where our DFT code's match a calculation with all the electrons."}, "notes": ["Sites are numbered by element in the order of the structure's list, and are given only where an element's atoms differ by 0.05 e or more.", "A Bader charge is not an oxidation state: in a salt it's usually smaller, and in an alloy it also counts how the atoms share the space.", "Our own script averages the atoms' charges, and gives any maximum of the density on a bond between two like atoms of a non-metal or metalloid to those atoms.", "Electrons between the atoms, as in an electride, count as an atom's unless the density has a maximum there.", "The values leave out spin–orbit coupling.", "The remaining notes are on the crystal's structure and ground state.", "A measured crystal that otherwise matches it is reported with a distortion to a lower symmetry, which the calculated one lacks."], "caution": "The crystal's structure or ground state is in some doubt; see the notes after the results.", "structure": {"cell": {"a": 9.174, "b": 4.558, "c": 9.192}, "sites": [["La", "2a", 0, 0, 0], ["La", "2c", 0.25, 0.4763, 0.453], ["Te", "2a", 0, 0, 0.36], ["Te", "2b", 0, 0.5, 0.7277], ["Te", "2c", 0.25, 0.4941, 0.0931], ["Te", "2c", 0.25, 0.9426, 0.7263]], "relaxed_in": "r²SCAN+rVV10", "starting_structure": "a measured one from the Crystallography Open Database"}, "values": {"mean_charges_e": {"La": 1.71, "Te": -0.86}, "charges_of_unlike_sites_e": {"Te1": -1.15, "Te2": -0.54, "Te3": -1.15, "Te4": -0.59}, "mean_basin_volumes_Å3": {"La": 22.7, "Te": 36.7}}, "ground_state": {"method": "r²SCAN+rVV10", "program": "our DFT code", "energy_above_hull_meV_per_atom": 0, "magnetic_order": "none"}, "notes_on_the_results": {"notes": ["The remaining notes are on the crystal's structure and ground state.", "The crystal's relaxation began in space group Pc with 24 atoms in the primitive cell, and ended within 0.03 Å of the higher symmetry of space group Pma2.", "The ground state's bands, in r²SCAN+rVV10, touch or overlap only slightly, and that functional can close a real gap."]}, "run_times": {"this_property": ["Our DFT code, r²SCAN+rVV10 single point with Bader charges (12 atoms, 224 k-points): 25 s on 16 vCPUs (AMD EPYC)."]}}